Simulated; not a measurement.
{"formula": "Mg(HSeO3)2", "space_group": "P2_1/c", "property": "Bader charges", "method": {"name": "r²SCAN, with Bader's analysis of the density", "program": "our DFT code", "known_error": "In our tests on over 100 crystals, our DFT code's and VASP's mean charges of an element differed by 0.01 e in the median, and by about 0.3 e at most, in perchlorates, where our DFT code's match a calculation with all the electrons."}, "notes": ["A Bader charge is not an oxidation state: in a salt it's usually smaller, and in an alloy it also counts how the atoms share the space.", "Our own script averages the atoms' charges, and gives any maximum of the density on a bond between two like atoms of a non-metal or metalloid to those atoms.", "The remaining notes are on the crystal's structure and ground state.", "The gap in r²SCAN is typically 20 to 30% too narrow, by our tests."], "structure": {"cell": {"a": 5.575, "b": 5.26, "c": 10.551, "beta": 120.91}, "sites": [["Mg", "2a", 0, 0, 0], ["H", "4e", 0.2965, 0.0394, 0.5273], ["Se", "4e", 0.3226, 0.6825, 0.3349], ["O", "4e", 0.1747, 0.5751, 0.7203], ["O", "4e", 0.2572, 0.7474, 0.4714], ["O", "4e", 0.314, 0.2166, 0.5675]], "relaxed_in": "r²SCAN", "starting_structure": "a measured one from the Crystallography Open Database"}, "values": {"mean_charges_e": {"Mg": 1.78, "H": 0.65, "Se": 2.11, "O": -1.22}, "mean_basin_volumes_Å3": {"Mg": 4.7, "H": 1.5, "Se": 15.5, "O": 15.7}}, "ground_state": {"method": "r²SCAN", "program": "our DFT code", "energy_above_hull_meV_per_atom": 0, "magnetic_order": "none"}, "run_times": {"this_property": ["Our DFT code, r²SCAN single point with Bader charges (22 atoms, 150 k-points): 11 s on 16 vCPUs (AMD EPYC)."]}}